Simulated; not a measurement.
{"formula": "TbFe4Al8", "space_group": "I4/mmm", "property": "Bader charges", "method": {"name": "r²SCAN, with Bader's analysis of the density", "program": "our DFT code", "known_error": "In our tests on ten compounds of lanthanides with 4f in the core, our DFT code's charge on the lanthanide was 0.03 to 0.08 e higher than VASP's, and no other element's differed by more."}, "notes": ["Sites are numbered by element in the order of the structure's list, and are given only where an element's atoms differ by 0.05 e or more.", "A Bader charge is not an oxidation state: in a salt it's usually smaller, and in an alloy it also counts how the atoms share the space.", "Our own script averages the atoms' charges, and gives any maximum of the density on a bond between two like atoms of a non-metal or metalloid to those atoms.", "Electrons between the atoms, as in an electride, count as an atom's unless the density has a maximum there.", "The remaining notes are on the crystal's structure and ground state.", "Tb is calculated as trivalent, with its 4f electrons held in the core, so their moment and levels are left out. Its PAW file is pslibrary's, regenerated with an added f projector that was set by agreement with VASP.", "r²SCAN can give a metal moments that are too large, or that the real one lacks, and can choose the wrong order."], "values": {"mean_charges_e": {"Tb": 1.4, "Fe": -1.9, "Al": 0.77}, "charges_of_unlike_sites_e": {"Al1": 0.62, "Al2": 0.92}, "mean_basin_volumes_Å3": {"Tb": 16.5, "Fe": 20.0, "Al": 11.7}}, "structure": {"cell": {"a": 8.724, "c": 4.994}, "sites": [["Tb", "2a", 0, 0, 0], ["Fe", "8f", 0.25, 0.25, 0.25], ["Al", "8i", 0.3417, 0, 0], ["Al", "8j", 0.2776, 0.5, 0]], "relaxed_in": "r²SCAN", "starting_structure": "a calculated one from the Materials Project"}, "ground_state": {"method": "r²SCAN", "program": "our DFT code", "energy_above_hull_meV_per_atom": 0, "magnetic_order_without_4f_moments": "ferromagnetic"}, "run_times": {"this_property": ["Our DFT code, r²SCAN single point with Bader charges (13 atoms, 500 k-points, spin-polarised): 33 s on 16 vCPUs (AMD EPYC)."]}}